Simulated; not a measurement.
{"formula": "Y3Al4Si2", "space_group": "P-62m", "property": "optical response and colour of a metal", "method": {"name": "r²SCAN", "program": "dft", "known_error": "In our tests on 21 metals, its reflectance near 633 nm missed the measured one by 4 percentage points in the median, but by 19 to 28 in copper, TiN and AuAl₂, and in an earlier test by 38 in VN."}, "notes": ["The spectrum is that of independent particles, without local fields or spin–orbit coupling. The free electrons' damping isn't calculated, but taken as 0.1 eV. The transitions between bands are smeared by 0.1 eV, and their lifetimes, which would smooth peaks and dips, are left out.", "A reflectance is a flat surface's at normal incidence, and the colour is that of its mirror reflection in daylight. They and ε are means over polarisations. The film is free-standing and has that mean ε, and the sunlight is AM1.5G. The sphere is far smaller than the wavelength, and a value for a range is a mean over photon energy. The dip is the lowest clear local minimum from 390 to 750 nm, and its place is only rough.", "The lowest plasmon is taken as the first energy at which ε₁ rises through zero with an ε₂ under 2, or under 5 if that zero is sharp. The strongest peak of energy loss can lie far higher. Over 8 eV ε₁ often grazes zero, so the plasmon can be many eV wide, and another zero could have counted. Its energy hasn't been tested against measurement."], "values": {"unscreened_plasma_energy_of_free_electrons_eV": 2.32, "least_unscreened_plasma_energy_over_polarisations_eV": 2.01, "polarisation_of_plasmon_and_onset": "along c", "lowest_plasmon_eV": 15.18, "interband_onset_eV": null, "reflectance_percent": {"450 nm": 59, "550 nm": 57, "633 nm": 59, "650 nm": 60}, "permittivity_at_633_nm": {"ε1": 5.8, "ε2": 31}, "dip_in_reflectance": {"wavelength_nm": 410, "reflectance_percent": 56}, "interband_ε2": {"0.5 eV": 39, "0.75 eV": 36, "1 eV": 33, "1.25 eV": 29, "1.5 eV": 31, "2 eV": 30, "3 eV": 20, "5 eV": 6.9}, "colour_CIELAB": {"L*": 80, "a*": 1, "b*": -1, "C*": 2}, "sunlight_absorbed_by_an_opaque_piece_percent": 42, "daylight_through_a_10_nm_film_percent": 15, "width_of_hyperbolic_range_eV": 0.0, "absorption_of_a_small_sphere_in_water_um2_per_um3": {"400 to 700 nm": 11, "700 to 1350 nm": 3.3}, "mean_interband_ε2_from_800_to_2500_nm": 33}, "structure": {"cell": {"a": 7.049, "c": 4.151}, "sites": [["Y", "3f", 0.4025, 0, 0], ["Al", "1a", 0, 0, 0], ["Al", "3g", 0.7485, 0, 0.5], ["Si", "2d", "1/3", "2/3", 0.5]], "relaxed_in": "r²SCAN", "starting_structure": "a calculated one from the Alexandria database"}, "ground_state": {"method": "r²SCAN", "program": "dft", "energy_above_hull_meV_per_atom": 46, "magnetic_order": "none"}, "notes_on_the_results": {"notes": ["The free electrons' plasma energy is 2.32 eV (2.0 across c and 2.8 along c). The plasmon is given for light polarised along c, where the crystal conducts best. That polarisation's ε₁ first rises through zero at 0.46 eV, but with an ε₂ of 50 that is too damped to count as a plasmon. The lowest zero that is sharp, or has little loss, is the plasmon at 15.18 eV.", "For light polarised along c, the ε₂ of the transitions between bands is already over 1 at 0.3 eV, the lowest energy that is looked at, so no onset is given. A clear window, in which it stays under 1 just above the plasmon, is looked for only where the plasmon lies under 5 eV.", "At 633 nm, by axis, ε is 11 + 37i across c and −4.3 + 20i along c.", "The absorption of a small sphere of it in water has no strong, clear peak between 0.5 and 5 eV, but rises to 66 μm² per μm³ by 5 eV. The sphere's plasmon needs ε₁ near −3.5 and a small ε₂.", "From 1.63 eV to 2.22 eV, ε₁ is negative for one polarisation and positive for another, and that is the widest of several such stretches. But to count as hyperbolic it has to be larger in size than ε₂ in both, and no such range is 0.05 eV wide. Within that stretch it comes nearest at 1.80 eV, where ε is 17 + 35i across c and −7.6 + 26i along c."]}, "run_times": {"this_property": ["r²SCAN single point with independent-particle optics (9 atoms, 396 k-points, 95 bands, k·p interpolation between the k-points): 63 s on 4 vCPUs (AMD EPYC)."]}}